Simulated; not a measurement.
{"formula": "Sr2H3F", "space_group": "Pmc2_1", "property": "orbital make-up of the electronic states", "method": {"name": "r²SCAN, with Löwdin's projections of the states", "program": "our DFT code", "known_error": "In our tests on 61 crystals, our DFT code and VASP agreed within 0.05 eV on a centre and 1 point on a share nine times in ten, but another choice of orbitals often changes a share by 10 to 60% of itself, and typically moves a centre by 0.1 eV, or by 0.3 for an early metal's d and 0.7 for a metal's p."}, "notes": ["Our DFT code projects the states on free atoms' orbitals, made orthogonal by Löwdin's method, and our own script averages over energy, so counts and shares are approximate.", "A shell's centre is the mean energy of the middle 80% of its filled states, over all its element's atoms, and its marks are the means around their 10% and 90% points. Its count includes its share of the bonds, so a formally empty shell has one too.", "What a shell has below the lowest energy that is counted, as in the 2s bands of N, O and F, is left out, so its count can be short.", "Energies are from the valence-band top, and states are counted down to −12 eV. A shell may have gaps between its marks, so its centre is a mean and needn't be a level. Weight in a distant band can pull a mark far out, and the centre too.", "The shares of the highest filled and the lowest empty state are means over any states that are degenerate with them. Those within 0.3 eV can differ, since a flatter band nearby can outweigh that state.", "The rest of the states lies in shells that aren't named, such as most elements' outer s, or in no orbital, as between the atoms. Most metals' empty p shells aren't projected on, so their neighbours' counts and shares take in part of that weight.", "The empty d shell of Sr is projected on for the shares, and not for the counts.", "The d shell of Sr is wide enough to take in part of the neighbours' states, so its weight in the filled states can be too high.", "The remaining notes are on the crystal's structure and ground state.", "The gap in r²SCAN is typically 20 to 30% too narrow, by our tests."], "values": {"filled_shells": {"H 1s": {"electrons_per_atom": 1.6, "centre_eV": -0.88, "lower_mark_eV": -1.9, "upper_mark_eV": -0.3}, "F 2p": {"electrons_per_atom": 5.8, "centre_eV": -4.07, "lower_mark_eV": -4.4, "upper_mark_eV": -3.7}}, "shares_within_0.3_eV_of_the_valence_band_top_percent": {"H 1s": 64, "Sr 4d": 32, "F 2p": 1, "the rest": 3}, "shares_within_0.3_eV_of_the_conduction_band_bottom_percent": {"Sr 4d": 83, "F 2p": 2, "H 1s": 2, "the rest": 14}, "shares_of_the_highest_filled_state_percent": {"H 1s": 66, "Sr 4d": 30, "F 2p": 1, "the rest": 3}, "shares_of_the_lowest_empty_state_percent": {"Sr 4d": 78, "H 1s": 1, "F 2p": 1, "the rest": 20}}, "structure": {"cell": {"a": 3.773, "b": 7.333, "c": 6.279}, "sites": [["Sr", "2a", 0, 0.1318, 0], ["Sr", "2b", 0.5, 0.3634, 0.4877], ["H", "2a", 0, 0.1815, 0.3846], ["H", "2a", 0, 0.4246, 0.7742], ["H", "2b", 0.5, 0.3204, 0.1001], ["F", "2b", 0.5, 0.0773, 0.7139]], "relaxed_in": "r²SCAN", "starting_structure": "a calculated one from the Alexandria database"}, "ground_state": {"method": "r²SCAN", "program": "our DFT code", "energy_above_hull_meV_per_atom": 22, "magnetic_order": "none"}, "run_times": {"this_property": ["Our DFT code, r²SCAN single point with density of states, 2 runs (12 atoms, 112 k-points, 1,080-point k-mesh for the density of states): 17 to 24 s each on 16 vCPUs (Intel Xeon).", "Of these, the runs added for the analysis of the shells (methods run: r²SCAN) used 6.4 vCPU-minutes.", "Of these, the runs added for the analysis of the band edges (methods run: r²SCAN) used 4.5 vCPU-minutes.", "A calculation may also rest on runs that weren't added for it."]}}